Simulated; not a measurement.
{"formula": "C12H9NO3S2", "space_group": "P-1", "property": "relaxed structure and formation energy", "method": {"name": "r²SCAN+rVV10", "program": "dft", "known_error": "On molecular and organic crystals with hydrogen in our tests, none with a Hubbard U, it put 14 formation energies 0.1 eV per atom below their measured enthalpies, and made volumes 5% too small, on average. Its competing phases and elements may have used any of our builds. Put on one zero, their energies agreed within 0.13 meV per atom in nine of ten, but about one magnetic run in fifty ended in another state."}, "notes": ["The hull is built from a list of measured and predicted phases of these elements, in the same method. Most of those were relaxed by a learned potential and then loosely by DFT, which in a few left the potential's cell as it was.", "The formation energy leaves out zero-point energy, which matters with so much hydrogen.", "The cohesive energy is relative to free atoms, and not to free molecules.", "An organic compound can lie far above the hull and still keep, since its bonds change only over high barriers.", "The groups are judged by their atoms' distances, and leave out bonds to metals.", "A label such as C1 counts that element's sites, in the structure's order.", "The formation energy is relative to graphite, H₂ molecules, O₂ molecules, N₂ molecules and orthorhombic S₈.", "Our list of phases has no other structure of this formula, so none was compared.", "In a crystal of molecules, the gap in r²SCAN+rVV10 was typically 35 to 45% narrower than by G₀W₀ in our tests."], "structure": {"cell": {"a": 7.349, "b": 7.839, "c": 10.159, "alpha": 81.2, "beta": 72.7, "gamma": 87.57}, "sites": [["C", "2i", -0.0065, 0.3263, 0.2743], ["C", "2i", 0.0323, 0.9624, 0.745], ["C", "2i", 0.0854, 0.8383, 0.66], ["C", "2i", 0.1113, 0.326, 0.1393], ["C", "2i", 0.188, 0.7287, 0.4524], ["C", "2i", 0.2034, 0.556, 0.5362], ["C", "2i", 0.2112, 0.4682, 0.0441], ["C", "2i", 0.3164, 0.4733, 0.9042], ["C", "2i", 0.3417, 0.3357, 0.8271], ["C", "2i", 0.3549, 0.759, 0.9303], ["C", "2i", 0.3976, 0.6397, 0.8407], ["C", "2i", 0.4279, 0.1693, 0.3543], ["H", "2i", 0.0519, 0.7401, 0.4285], ["H", "2i", 0.0797, 0.0947, 0.7249], ["H", "2i", 0.1947, 0.4521, 0.4786], ["H", "2i", 0.3047, 0.7474, 0.3561], ["H", "2i", 0.336, 0.5464, 0.5645], ["H", "2i", 0.3203, 0.1352, 0.3082], ["H", "2i", 0.365, 0.1732, 0.465], ["H", "2i", 0.3926, 0.894, 0.9095], ["H", "2i", 0.457, 0.925, 0.6611], ["O", "2i", 0.0452, 0.5305, 0.6634], ["O", "2i", 0.2029, 0.8658, 0.5278], ["O", "2i", 0.5002, 0.6601, 0.7058], ["N", "2i", 0.3669, 0.2264, 0.7583], ["S", "2i", 0.1174, 0.1191, 0.096], ["S", "2i", 0.2155, 0.6694, 0.0924]], "relaxed_in": "r²SCAN+rVV10", "before_relaxation": {"source": "a measured one from the Crystallography Open Database", "space_group": "P-1", "cell": {"a": 7.546, "b": 8.216, "c": 10.256, "alpha": 83.11, "beta": 70.55, "gamma": 88.1}, "sites": [["C", "2i", 0.0005, 0.3103, 0.2666], ["C", "2i", 0.0197, 0.9593, 0.7711], ["C", "2i", 0.0721, 0.8503, 0.677], ["C", "2i", 0.1121, 0.3201, 0.1293], ["C", "2i", 0.1737, 0.7601, 0.459], ["C", "2i", 0.1951, 0.5941, 0.5292], ["C", "2i", 0.2099, 0.4624, 0.0404], ["C", "2i", 0.3115, 0.478, 0.9002], ["C", "2i", 0.3386, 0.3512, 0.809], ["C", "2i", 0.3495, 0.741, 0.9467], ["C", "2i", 0.3918, 0.639, 0.8477], ["C", "2i", 0.434, 0.1705, 0.3397], ["H", "2i", 0.048, 0.77, 0.443], ["H", "2i", 0.052, 0.075, 0.763], ["H", "2i", 0.185, 0.505, 0.472], ["H", "2i", 0.273, 0.781, 0.37], ["H", "2i", 0.308, 0.589, 0.553], ["H", "2i", 0.351, 0.145, 0.291], ["H", "2i", 0.378, 0.177, 0.437], ["H", "2i", 0.393, 0.848, 0.934], ["H", "2i", 0.455, 0.908, 0.69], ["O", "2i", 0.038, 0.5595, 0.6587], ["O", "2i", 0.1841, 0.886, 0.5421], ["O", "2i", 0.4941, 0.6663, 0.7109], ["N", "2i", 0.361, 0.2576, 0.7365], ["S", "2i", 0.1224, 0.1293, 0.0706], ["S", "2i", 0.2126, 0.6459, 0.1054]]}}, "values": {"formation_energy_eV_per_atom": -0.097, "energy_above_hull_meV_per_atom": 326, "cohesive_energy_eV_per_atom": 5.02, "band_gap_eV": 2.14, "gap_is_direct": false, "least_direct_gap_eV": 2.17, "density_g_per_cm3": 1.68, "volume_Å3_per_atom": 10.23, "magnetic_order": "none", "covalent_groups_of_non_metals_per_formula_unit": {"C12H9NO3S2": 1}, "dimensions_of_bonding": 0, "is_polar": false, "nearest_neighbours_Å": {"C–H": 1.08, "C–N": 1.16, "C–O": 1.34, "C–C": 1.37, "C–S": 1.71}, "neighbours": {"C1, C3 and C11": "1 O at 1.34 to 1.35 Å and 2 C at 1.37 to 1.43 Å", "C2 and C10": "1 H at 1.08 Å, 1 C at 1.37 Å and 1 S at 1.71 to 1.72 Å (C–C–S 111°)", "C4 and C7": "2 C at 1.39 to 1.43 Å (128 to 129° apart) and 1 S at 1.73 to 1.74 Å", "C5 and C6": "2 H at 1.09 Å (110° apart), 1 O at 1.44 to 1.45 Å and 1 C at 1.50 Å (O–C–C 110°)", "C8": "3 C (2 at 1.40 and 1 at 1.43 Å)", "C9": "1 N at 1.16 Å and 1 C at 1.40 Å (N–C–C 177°)", "C12": "3 H at 1.09 Å and 1 O at 1.44 Å", "H1, H2, H3, H4, H5, H6, H7, H8 and H9": "1 C at 1.08 to 1.09 Å", "O1, O2 and O3": "2 C at 1.34 to 1.45 Å (111 to 116° apart)", "N": "1 C at 1.16 Å", "S1 and S2": "2 C at 1.71 to 1.74 Å (93 to 94° apart)"}, "lowest_mixture_of_other_formulas": [{"formula": "C", "share_of_atoms": 0.444}, {"formula": "H2O", "space_group": "R-3", "share_of_atoms": 0.278, "formation_energy_eV_per_atom": -1.067, "structure_is_from": "the Materials Project"}, {"formula": "(NH4)2S5", "space_group": "P2_1/c", "share_of_atoms": 0.208, "formation_energy_eV_per_atom": -0.3, "structure_is_from": "the Materials Project"}, {"formula": "(NH4)2SO4", "space_group": "Pna2_1", "share_of_atoms": 0.069, "formation_energy_eV_per_atom": -0.92, "structure_is_from": "the Materials Project"}], "energy_above_that_mixture_meV_per_atom": 326}, "measured": ["Measured at an unlisted temperature: a = 7.546 Å, b = 8.216 Å, c = 10.256 Å, α = 83.11°, β = 70.55° and γ = 88.10° (Macromolecules, 2009; COD 1513289). The relaxed volume is 7.2% smaller. In the measured cell, the relaxed fractional coordinates put the farthest atom 0.44 Å from its measured place. One C atom's nearest N in the measured crystal lies at 1.10 Å, and in the relaxed one those two lie 1.16 Å apart. Either the calculation or the measurement may be at fault, since published coordinates are often much less sure than the cell."], "notes_on_the_results": {"notes": ["DFT reaches this structure both by itself and after a learned potential has taken the relaxation's first steps. No distortion of lower symmetry was looked for, except any that an order of spins or orbitals brings, so the crystal may be unstable against one.", "Its volume ends 7% smaller than in the measured structure from which it began. The calculation leaves out thermal and zero-point expansion.", "The strongest bonds, judged by their lengths, form separate C₁₂H₉O₃NS₂ groups, and the shortest contact between those is H–H at 2.28 Å. Between atoms other than H it is C–O at 2.97 Å.", "No moments survive from a start with parallel spins.", "The band gap is indirect, from a point near k = (0.33, 0, 0.58) to Γ. The least direct gap lies at the zone-boundary point k = (0, 0, 0.5). Here k is in the reciprocal axes of the conventional cell."]}, "run_times": {"relaxation_and_ground_state": ["The learned potential PET-MAD, first guess at the structure, which DFT may not use (54 atoms): 45 s on 4 vCPUs (AMD EPYC).", "r²SCAN+rVV10 single point, 2 runs (54 atoms, 18 k-points, spin-polarised): 14 to 15 s each on 16 vCPUs (AMD EPYC).", "r²SCAN+rVV10 relaxation, 5 runs (54 atoms): from 9 s (18 k-points, 2 steps) to 48 s (18 k-points, 17 steps) on 16 vCPUs (AMD EPYC), summing to 2.5 min.", "r²SCAN+rVV10 single point with band energies, 2 runs (54 atoms, 18 k-points): 15 s (bands at 37 k-points) and 33 s (bands at 107 k-points) on 16 vCPUs (AMD EPYC).", "Together these used 63 vCPU-minutes."]}}